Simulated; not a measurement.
{"material": "amorphous SiO₂/largely crystalline HfO₂ with an oxide layer of 50% Be and 50% Ra", "family": "dipole layers between amorphous silica and largely crystalline hafnia", "design": {"dopant": "Ra", "codopant": "Be", "share": 50}, "added_cations_1e14_per_cm2": {"Be": 3.63, "Ra": 3.63}, "method": "Learned potentials made this structure. NEP89 quenched the two films, and PET-MAD relaxed them, and then, with every mass set to 25 u, melted the middle of the stack at 5000 K, held it at 3200 K for 4.5 ps, cooled it to 1400 K in 9 ps and then to 100 K, and relaxed it. r²SCAN at 500 eV (PAW, Γ point, dipole correction) then relaxed it for up to 12 steps, towards 0.12 eV/Å. Atoms tagged 0 stayed where the potentials put them, and those tagged 2 moved as one body. The undoped stacks' and crystalline oxides' values were calculated beforehand in the DFT code, with the same PAW files. A threshold shift is the vacuum step of a blank, which is the same stack with a layer of HfO₂, less this stack's.", "check_against_measurements": "This method missed its check: for six elements, differences between mean shifts were 0.32 V off, where 0.25 was allowed and predicting no change gives 0.44. That supports a large change's direction, and not its size. The other quantities are unchecked. No measured shift was compared for Be. No measured shift was compared for Ra.", "limits": "There is no silicon channel, gate metal or fixed charge, and the layer was put at the interface by hand. The potentials have no explicit long-range electrostatics. PET-MAD's energies favour large dipoles more than r²SCAN's do, so it probably exaggerates differences between layers. The slab's free faces can set its gap. The melt's height is fixed by an assumed volume for each oxide, which the added thickness mostly repeats.", "note": "This is one small glass. Its step scatters from glass to glass by 0.6 to 1.2 V, depending on the layer, so only the mean of many is a prediction. A state's shares are as the DFT code divides it among the atoms, and another division would give other shares.", "zero_of_the_shifts": "The blank only adds HfO₂ to HfO₂, which should shift nothing, yet its vacuum step lies 0.26 ± 0.05 V from that of the stack with no layer, for an unknown cause. So the zero of these shifts is unsure by about that much, and those from the blank were mostly more negative than the measured ones.", "threshold_shift_of_all_cells_V": {"mean": -0.628, "standard_error": 0.077, "cells": 128, "mean_from_the_stack_with_no_layer": -0.363}, "r2SCAN": {"vacuum_step_hafnia_less_silica_eV": 0.072, "slab_gap_eV": 3.637, "highest_filled_state_shares": {"O": 0.93, "Si": 0.0, "Hf": 0.05, "Ra": 0.02, "Be": 0.0}, "lowest_empty_state_shares": {"O": 0.67, "Si": 0.17, "Hf": 0.03, "Ra": 0.04, "Be": 0.1}, "threshold_shift_V": -1.968, "largest_force_left_eV_per_angstrom": 0.064, "dopants": {"Be": {"effective_coordination_number": 2.57, "oxygen_bond_angstrom": 1.513, "share_of_its_oxygens_on_Si": 0.67, "share_of_its_oxygens_on_Hf": 0.11}, "Ra": {"effective_coordination_number": 6.16, "oxygen_bond_angstrom": 2.804, "share_of_its_oxygens_on_Si": 0.32, "share_of_its_oxygens_on_Hf": 0.73}}, "Si_O_Si_bridges": 44, "oxygens_on_one_Si": 8, "O_O_bonds": 0}, "structure_from_the_learned_potentials": {"cell_angstrom": [10.5, 10.5, 29.0], "elements": "O O O O Si Si O Si Si Si Si O O Si O O O O Si O O O Si O O O Si Si O Si Si Si Si O O O O Si O O O Si O Si O O O O Si O O O O O O Si Si O Si O O O O O Si O O O O Si O O Hf O O O O O O O O O O O O O O Hf O Hf O Hf O O Hf O O O O O Hf Hf O Hf O O O O O Hf O Hf Hf Hf O Hf O Hf O Hf O O O O O O Hf Hf Hf O Hf O O O Hf Hf Hf O O O O Hf Hf O Ra O O Be O Ra O O Ra Ra O Be Be O O Be", "tags": "1110011010111111010010010010010001010111011110111000001101001110101001011121111211222112221122121211212122222221122212121212111222121121211211121111111111111111", "positions_angstrom": [[1.34, 5.134, 11.399], [8.994, 10.042, 12.138], [2.64, 4.148, 13.728], [1.158, 9.436, 7.383], [10.282, 9.322, 8.19], [5.028, 5.172, 10.82], [4.238, 3.85, 15.876], [3.871, 9.848, 6.698], [2.332, 4.094, 12.113], [7.702, 5.45, 6.649], [3.918, 0.136, 9.57], [4.966, 6.85, 11.229], [0.907, 6.966, 9.643], [8.355, 8.519, 11.963], [7.979, 7.916, 13.399], [6.084, 2.097, 11.514], [6.388, 6.367, 6.45], [1.716, 8.308, 11.724], [8.786, 3.986, 9.042], [4.925, 8.612, 6.528], [10.244, 4.559, 9.386], [4.45, 1.598, 9.019], [5.206, 7.167, 7.211], [9.694, 1.322, 14.015], [5.641, 7.363, 8.776], [8.546, 9.056, 5.61], [10.106, 10.441, 13.276], [4.771, 2.083, 7.506], [7.656, 3.997, 5.915], [1.044, 5.384, 9.799], [1.164, 9.407, 5.772], [3.706, 4.853, 8.106], [9.131, 0.048, 6.012], [4.883, 4.89, 9.25], [3.899, 6.18, 7.17], [8.185, 3.322, 10.376], [9.299, 10.493, 7.642], [7.192, 3.293, 11.635], [3.665, 1.175, 12.74], [3.788, 4.409, 11.484], [9.624, 7.906, 7.729], [0.496, 8.114, 10.692], [4.721, 5.707, 13.79], [8.957, 2.764, 14.296], [4.88, 9.518, 10.345], [0.422, 7.996, 5.363], [2.65, 0.406, 10.535], [7.139, 8.382, 10.87], [5.687, 8.101, 10.231], [3.931, 3.467, 7.274], [6.352, 2.299, 7.374], [4.395, 0.877, 6.463], [0.125, 0.099, 5.306], [2.744, 9.601, 5.513], [8.001, 3.173, 13.031], [2.264, 1.129, 11.926], [9.46, 7.758, 6.093], [10.198, 9.187, 14.304], [7.792, 2.586, 6.72], [8.871, 6.288, 5.873], [6.41, 4.727, 11.486], [5.961, 0.408, 13.512], [9.64, 7.645, 11.448], [8.246, 1.367, 5.73], [5.248, 1.66, 12.862], [8.867, 2.793, 7.931], [1.758, 2.642, 11.713], [2.251, 5.004, 8.804], [7.91, 5.144, 8.255], [4.231, 4.224, 14.31], [3.472, 9.816, 8.285], [0.096, 9.398, 9.772], [5.316, 2.522, 17.326], [6.825, 4.063, 17.929], [1.411, 9.574, 23.691], [10.488, 7.455, 17.773], [4.542, 1.201, 18.656], [7.048, 1.377, 17.936], [7.67, 5.94, 20.059], [6.653, 6.075, 23.694], [7.563, 9.642, 20.068], [5.285, 9.287, 19.037], [1.725, 7.823, 21.874], [9.469, 9.578, 23.642], [9.465, 6.082, 23.649], [1.133, 0.286, 12.713], [9.652, 4.065, 18.979], [5.506, 0.826, 23.263], [4.256, 4.333, 21.681], [8.098, 6.079, 22.172], [4.162, 6.461, 16.596], [6.549, 7.834, 19.654], [4.256, 0.826, 21.676], [6.981, 4.328, 21.878], [9.169, 6.085, 18.435], [6.98, 0.827, 21.878], [4.884, 1.215, 15.939], [4.212, 6.086, 23.639], [1.807, 4.684, 17.908], [3.461, 9.431, 16.168], [5.51, 4.327, 23.266], [6.238, 0.687, 19.712], [6.98, 7.827, 21.881], [6.099, 4.452, 19.822], [1.729, 0.826, 21.874], [9.508, 0.827, 21.688], [9.467, 2.577, 23.643], [6.654, 9.577, 23.694], [1.726, 4.329, 21.869], [2.844, 9.575, 22.158], [4.212, 9.578, 23.631], [0.878, 0.741, 19.562], [3.477, 9.771, 18.177], [0.263, 0.825, 23.269], [9.507, 4.329, 21.689], [5.505, 7.826, 23.267], [10.392, 9.506, 19.503], [0.264, 4.326, 23.27], [2.482, 5.975, 20.095], [0.261, 7.824, 23.272], [4.447, 3.907, 18.696], [1.41, 6.072, 23.692], [10.487, 6.228, 19.972], [1.41, 2.579, 23.685], [5.216, 6.31, 19.409], [1.752, 2.568, 20.063], [8.565, 2.944, 17.678], [2.846, 6.077, 22.161], [8.096, 9.577, 22.17], [4.213, 2.578, 23.63], [1.016, 4.431, 19.764], [6.654, 2.577, 23.69], [2.435, 9.689, 20.044], [7.665, 7.484, 18.05], [8.098, 2.577, 22.169], [3.562, 5.778, 18.283], [2.845, 2.578, 22.156], [6.908, 2.585, 20.191], [9.09, 4.911, 16.725], [9.508, 7.824, 21.688], [1.901, 0.525, 17.871], [5.087, 9.95, 15.082], [1.065, 7.907, 19.568], [4.255, 7.825, 21.678], [6.576, 6.393, 15.756], [2.62, 7.854, 18.248], [6.51, 9.019, 15.873], [4.632, 6.961, 12.923], [4.043, 8.322, 13.334], [8.889, 9.717, 17.054], [8.198, 2.534, 15.705], [5.166, 3.096, 13.626], [1.871, 7.381, 15.628], [1.655, 2.587, 16.242], [9.818, 6.617, 14.892], [9.7, 5.186, 15.326], [2.901, 8.628, 12.455], [10.092, 3.892, 14.526], [9.976, 1.561, 18.179], [9.35, 7.817, 14.17]]}, "structure_after_r2SCAN": {"cell_angstrom": [10.5, 10.5, 29.0], "elements": "O O O O Si Si O Si Si Si Si O O Si O O O O Si O O O Si O O O Si Si O Si Si Si Si O O O O Si O O O Si O Si O O O O Si O O O O O O Si Si O Si O O O O O Si O O O O Si O O Hf O O O O O O O O O O O O O O Hf O Hf O Hf O O Hf O O O O O Hf Hf O Hf O O O O O Hf O Hf Hf Hf O Hf O Hf O Hf O O O O O O Hf Hf Hf O Hf O O O Hf Hf Hf O O O O Hf Hf O Ra O O Be O Ra O O Ra Ra O Be Be O O Be", "tags": "1110011010111111010010010010010001010111011110111000001101001110101001011121111211222112221122121211212122222221122212121212111222121121211211121111111111111111", "positions_angstrom": [[1.286, 5.197, 11.372], [8.932, 10.175, 12.047], [2.546, 4.198, 13.669], [1.158, 9.436, 7.383], [10.282, 9.322, 8.19], [4.988, 5.237, 10.815], [4.128, 4.08, 15.82], [3.871, 9.848, 6.698], [2.278, 4.14, 12.062], [7.702, 5.45, 6.649], [3.889, 0.152, 9.574], [4.912, 6.92, 11.198], [0.832, 6.986, 9.614], [8.283, 8.651, 11.915], [7.811, 8.104, 13.331], [6.011, 2.205, 11.488], [6.388, 6.367, 6.45], [1.642, 8.333, 11.694], [8.786, 3.986, 9.042], [4.925, 8.612, 6.528], [10.253, 4.548, 9.334], [4.45, 1.598, 9.019], [5.206, 7.167, 7.211], [9.655, 1.504, 13.938], [5.641, 7.363, 8.776], [8.546, 9.056, 5.61], [9.997, 10.59, 13.231], [4.771, 2.083, 7.506], [7.656, 3.997, 5.915], [1.023, 5.41, 9.771], [1.164, 9.407, 5.772], [3.706, 4.853, 8.106], [9.131, 0.048, 6.012], [4.88, 4.912, 9.24], [3.899, 6.18, 7.17], [8.156, 3.365, 10.372], [9.299, 10.493, 7.642], [7.14, 3.376, 11.625], [3.585, 1.279, 12.7], [3.729, 4.467, 11.422], [9.624, 7.906, 7.729], [0.422, 8.127, 10.684], [4.617, 5.815, 13.707], [8.854, 2.892, 14.314], [4.844, 9.545, 10.338], [0.422, 7.996, 5.363], [2.607, 0.43, 10.508], [7.125, 8.462, 10.767], [5.66, 8.138, 10.213], [3.931, 3.467, 7.274], [6.352, 2.299, 7.374], [4.395, 0.877, 6.463], [0.125, 0.099, 5.306], [2.744, 9.601, 5.513], [7.924, 3.281, 13.021], [2.194, 1.192, 11.878], [9.46, 7.758, 6.093], [10.012, 9.361, 14.281], [7.792, 2.586, 6.72], [8.871, 6.288, 5.873], [6.386, 4.822, 11.455], [5.872, 0.535, 13.503], [9.554, 7.724, 11.435], [8.246, 1.367, 5.73], [5.171, 1.78, 12.845], [8.867, 2.793, 7.931], [1.706, 2.702, 11.599], [2.251, 5.004, 8.804], [7.91, 5.144, 8.255], [4.124, 4.356, 14.25], [3.472, 9.816, 8.285], [0.075, 9.426, 9.759], [5.047, 2.818, 17.32], [6.522, 4.335, 17.933], [0.924, 9.906, 23.713], [10.118, 7.762, 17.783], [4.217, 1.498, 18.603], [6.769, 1.696, 17.99], [7.283, 6.256, 20.076], [6.166, 6.407, 23.716], [7.177, 9.96, 20.086], [4.919, 9.592, 19.061], [1.238, 8.155, 21.896], [8.982, 9.91, 23.663], [8.978, 6.415, 23.671], [1.05, 0.356, 12.655], [9.283, 4.386, 18.992], [5.019, 1.158, 23.284], [3.769, 4.665, 21.703], [7.611, 6.411, 22.194], [3.77, 6.661, 16.574], [6.192, 8.147, 19.656], [3.769, 1.158, 21.698], [6.494, 4.66, 21.9], [8.802, 6.392, 18.436], [6.493, 1.159, 21.9], [4.751, 1.493, 15.897], [3.725, 6.418, 23.661], [1.436, 5.023, 17.926], [3.223, 9.747, 16.175], [5.023, 4.659, 23.288], [5.876, 0.999, 19.71], [6.493, 8.159, 21.902], [5.735, 4.77, 19.794], [1.242, 1.158, 21.896], [9.021, 1.159, 21.71], [8.98, 2.909, 23.665], [6.168, 9.91, 23.716], [1.239, 4.662, 21.89], [2.357, 9.907, 22.18], [3.726, 9.91, 23.653], [0.553, 1.056, 19.548], [3.133, 10.058, 18.175], [-0.224, 1.157, 23.291], [9.02, 4.662, 21.711], [5.018, 8.159, 23.288], [10.038, 9.842, 19.522], [-0.223, 4.658, 23.292], [2.061, 6.32, 20.115], [-0.226, 8.156, 23.294], [4.115, 4.237, 18.651], [0.923, 6.404, 23.714], [10.079, 6.555, 19.992], [0.923, 2.911, 23.707], [4.837, 6.641, 19.436], [1.388, 2.9, 20.09], [8.288, 3.229, 17.652], [2.359, 6.409, 22.183], [7.609, 9.909, 22.192], [3.726, 2.91, 23.652], [0.635, 4.757, 19.765], [6.167, 2.909, 23.712], [2.063, 10.002, 20.052], [7.316, 7.784, 18.073], [7.611, 2.909, 22.19], [3.19, 6.113, 18.305], [2.358, 2.911, 22.178], [6.485, 2.906, 20.218], [8.716, 5.177, 16.7], [9.021, 8.156, 21.71], [1.584, 0.827, 17.867], [4.865, 10.21, 15.098], [0.685, 8.216, 19.555], [3.768, 8.158, 21.7], [6.272, 6.643, 15.825], [2.266, 8.162, 18.246], [6.254, 9.267, 15.888], [4.534, 7.085, 12.908], [3.945, 8.439, 13.3], [8.554, 10.046, 17.128], [8.062, 2.618, 15.692], [5.061, 3.222, 13.577], [1.534, 7.728, 15.657], [1.472, 2.912, 16.292], [9.567, 6.782, 14.848], [9.418, 5.382, 15.336], [2.811, 8.696, 12.424], [9.92, 4.071, 14.605], [9.697, 1.898, 18.193], [9.124, 8.01, 14.175]]}, "run_times": ["melt and quench of 2 cells with the learned potential PET-MAD, 64 runs (160 atoms): 2,158 to 6,108 s each on 4 vCPUs (AMD EPYC, Intel Xeon).", "r²SCAN relaxation, 128 runs (160 atoms): 242 to 1,417 s each on 16 vCPUs (AMD EPYC, Intel Xeon).", "HSE06 single point, 4 runs (160 atoms): 644 to 973 s each on 16 vCPUs (AMD EPYC, Intel Xeon)."]}